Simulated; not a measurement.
{"formula": "Sc2Mo3O12", "space_group": "Pbcn", "property": "infrared spectrum", "method": {"name": "r²SCAN, from the harmonic vibrations at Γ and the Born charges", "program": "dft", "known_error": "In our tests of r²SCAN on 200 measured infrared and Raman lines of 41 crystals, half of the frequencies were within 1.6% and nine in ten within 7%, soft ones worst, but no intensity was compared with a measurement."}, "notes": ["By symmetry, the optical modes are 25Ag + 26B1g + 25B2g + 26B3g, seen in Raman spectra alone; 25B1u + 24B2u + 25B3u, seen in infrared spectra alone; and 25Au, seen in neither.", "Only a few kinds of bond are examined in naming a mode's motion, so it may also stretch others.", "The lines are at their harmonic, transverse frequencies. Stability away from Γ wasn't calculated. Intensities are areas, averaged over directions and for a mole of the formula as it's written. A relative one has the largest as 100, and is null where symmetry forbids the line. Brackets give the direction of the field that is absorbed. Only the main shares of the kinetic energy are given.", "The remaining notes are on the crystal's structure and ground state.", "In a wide-gap oxide of Ti, V, Nb, Ta, Mo or W, the gap in r²SCAN is typically 0 to 15% below the measured edge of absorption, by our tests."], "caution": "Some of these results are doubtful; see the notes after them.", "values": {"infrared_active_lines": 74, "strongest_line_cm-1": 825, "its_intensity_km_per_mol": 3159, "total_intensity_km_per_mol": 20371, "highest_polar_longitudinal_frequency_cm-1": 1008, "lines": [{"frequency_cm-1": 27, "symmetry": "B1g", "relative_intensity": null, "raman_active": true, "kinetic_energy": "O 87%", "motion": "turns MoO₄ groups"}, {"frequency_cm-1": 42, "symmetry": "B3g", "relative_intensity": null, "raman_active": true, "kinetic_energy": "O 65%, Mo 29%"}, {"frequency_cm-1": 49, "symmetry": "Ag", "relative_intensity": null, "raman_active": true, "kinetic_energy": "O 61%, Mo 35%", "motion": "shifts MoO₄ groups"}, {"frequency_cm-1": 51, "symmetry": "Au", "relative_intensity": null, "raman_active": false, "kinetic_energy": "O 44%, Mo 38%, Sc 17%", "motion": "shifts MoO₄ groups"}, {"frequency_cm-1": 54, "symmetry": "B3u (∥ a)", "relative_intensity": 0, "raman_active": false, "kinetic_energy": "Mo 46%, O 34%, Sc 20%", "motion": "shifts MoO₄ groups"}, {"frequency_cm-1": 56, "symmetry": "B3g", "relative_intensity": null, "raman_active": true, "kinetic_energy": "O 64%, Mo 25%"}, {"frequency_cm-1": 57, "symmetry": "B1g", "relative_intensity": null, "raman_active": true, "kinetic_energy": "O 58%, Mo 35%"}, {"frequency_cm-1": 61, "symmetry": "Au", "relative_intensity": null, "raman_active": false, "kinetic_energy": "Mo 44%, O 39%, Sc 17%", "motion": "shifts MoO₄ groups"}, {"frequency_cm-1": 62, "symmetry": "B2g", "relative_intensity": null, "raman_active": true, "kinetic_energy": "O 52%, Mo 44%", "motion": "shifts MoO₄ groups"}, {"frequency_cm-1": 62, "symmetry": "B1u (∥ c)", "relative_intensity": 0, "raman_active": false, "kinetic_energy": "Mo 50%, O 40%", "motion": "shifts MoO₄ groups"}, {"frequency_cm-1": 65, "symmetry": "B1u (∥ c)", "relative_intensity": 0, "raman_active": false, "kinetic_energy": "O 48%, Mo 45%", "motion": "shifts MoO₄ groups"}, {"frequency_cm-1": 66, "symmetry": "B1g", "relative_intensity": null, "raman_active": true, "kinetic_energy": "O 88%", "motion": "turns MoO₄ groups"}, {"frequency_cm-1": 71, "symmetry": "B2g", "relative_intensity": null, "raman_active": true, "kinetic_energy": "O 92%", "motion": "turns MoO₄ groups"}, {"frequency_cm-1": 71, "symmetry": "B3g", "relative_intensity": null, "raman_active": true, "kinetic_energy": "O 80%, Mo 16%", "motion": "turns MoO₄ groups"}, {"frequency_cm-1": 76, "symmetry": "B3u (∥ a)", "relative_intensity": 0, "raman_active": false, "kinetic_energy": "O 54%, Mo 46%", "motion": "shifts MoO₄ groups"}, {"frequency_cm-1": 77, "symmetry": "B3g", "relative_intensity": null, "raman_active": true, "kinetic_energy": "O 46%, Mo 42%", "motion": "shifts MoO₄ groups"}, {"frequency_cm-1": 81, "symmetry": "B2u (∥ b)", "relative_intensity": 0, "raman_active": false, "kinetic_energy": "O 75%, Mo 21%", "motion": "turns MoO₄ groups"}, {"frequency_cm-1": 83, "symmetry": "Ag", "relative_intensity": null, "raman_active": true, "kinetic_energy": "O 60%, Mo 37%", "motion": "shifts MoO₄ groups"}, {"frequency_cm-1": 84, "symmetry": "B3u (∥ a)", "relative_intensity": 0, "raman_active": false, "kinetic_energy": "O 67%, Mo 32%"}, {"frequency_cm-1": 86, "symmetry": "B1g", "relative_intensity": null, "raman_active": true, "kinetic_energy": "Mo 52%, O 42%", "motion": "shifts MoO₄ groups"}, {"frequency_cm-1": 88, "symmetry": "B2g", "relative_intensity": null, "raman_active": true, "kinetic_energy": "O 82%", "motion": "turns MoO₄ groups"}, {"frequency_cm-1": 88, "symmetry": "B1u (∥ c)", "relative_intensity": 0, "raman_active": false, "kinetic_energy": "O 65%, Mo 33%", "motion": "shifts MoO₄ groups"}, {"frequency_cm-1": 93, "symmetry": "B3g", "relative_intensity": null, "raman_active": true, "kinetic_energy": "Mo 49%, O 46%", "motion": "shifts MoO₄ groups"}, {"frequency_cm-1": 94, "symmetry": "B2u (∥ b)", "relative_intensity": 0, "raman_active": false, "kinetic_energy": "O 65%, Mo 35%"}, {"frequency_cm-1": 94, "symmetry": "Ag", "relative_intensity": null, "raman_active": true, "kinetic_energy": "O 57%, Mo 22%, Sc 20%"}, {"frequency_cm-1": 96, "symmetry": "B3u (∥ a)", "relative_intensity": 0, "raman_active": false, "kinetic_energy": "O 91%", "motion": "turns MoO₄ groups"}, {"frequency_cm-1": 97, "symmetry": "Au", "relative_intensity": null, "raman_active": false, "kinetic_energy": "O 71%, Mo 24%", "motion": "turns MoO₄ groups"}, {"frequency_cm-1": 102, "symmetry": "Ag", "relative_intensity": null, "raman_active": true, "kinetic_energy": "O 48%, Mo 30%, Sc 22%"}, {"frequency_cm-1": 104, "symmetry": "B1g", "relative_intensity": null, "raman_active": true, "kinetic_energy": "O 61%, Mo 32%"}, {"frequency_cm-1": 105, "symmetry": "B2g", "relative_intensity": null, "raman_active": true, "kinetic_energy": "Mo 47%, O 44%", "motion": "shifts MoO₄ groups"}, {"frequency_cm-1": 105, "symmetry": "Au", "relative_intensity": null, "raman_active": false, "kinetic_energy": "O 52%, Mo 46%", "motion": "shifts MoO₄ groups"}, {"frequency_cm-1": 108, "symmetry": "B3g", "relative_intensity": null, "raman_active": true, "kinetic_energy": "Mo 45%, O 45%", "motion": "shifts MoO₄ groups"}, {"frequency_cm-1": 110, "symmetry": "B3u (∥ a)", "relative_intensity": 0, "raman_active": false, "kinetic_energy": "Mo 51%, O 42%", "motion": "shifts MoO₄ groups"}, {"frequency_cm-1": 110, "symmetry": "B2g", "relative_intensity": null, "raman_active": true, "kinetic_energy": "Mo 47%, O 42%", "motion": "shifts MoO₄ groups"}, {"frequency_cm-1": 112, "symmetry": "Ag", "relative_intensity": null, "raman_active": true, "kinetic_energy": "Mo 49%, O 46%", "motion": "shifts MoO₄ groups"}, {"frequency_cm-1": 115, "symmetry": "B1g", "relative_intensity": null, "raman_active": true, "kinetic_energy": "O 41%, Mo 37%, Sc 22%"}, {"frequency_cm-1": 116, "symmetry": "B2u (∥ b)", "relative_intensity": 0, "raman_active": false, "kinetic_energy": "Mo 47%, O 44%", "motion": "shifts MoO₄ groups"}, {"frequency_cm-1": 118, "symmetry": "Au", "relative_intensity": null, "raman_active": false, "kinetic_energy": "O 67%, Mo 24%", "motion": "turns MoO₄ groups"}, {"frequency_cm-1": 124, "symmetry": "Ag", "relative_intensity": null, "raman_active": true, "kinetic_energy": "O 73%, Mo 23%", "motion": "turns MoO₄ groups"}, {"frequency_cm-1": 128, "symmetry": "B1u (∥ c)", "relative_intensity": 0, "raman_active": false, "kinetic_energy": "O 66%, Mo 31%", "motion": "shifts MoO₄ groups"}, {"frequency_cm-1": 131, "symmetry": "B1g", "relative_intensity": null, "raman_active": true, "kinetic_energy": "O 71%, Mo 25%"}, {"frequency_cm-1": 135, "symmetry": "B2u (∥ b)", "relative_intensity": 1, "raman_active": false, "kinetic_energy": "O 86%", "motion": "turns MoO₄ groups"}, {"frequency_cm-1": 136, "symmetry": "B2g", "relative_intensity": null, "raman_active": true, "kinetic_energy": "O 90%", "motion": "turns MoO₄ groups"}, {"frequency_cm-1": 138, "symmetry": "Au", "relative_intensity": null, "raman_active": false, "kinetic_energy": "O 80%, Mo 17%", "motion": "turns MoO₄ groups"}, {"frequency_cm-1": 142, "symmetry": "B3g", "relative_intensity": null, "raman_active": true, "kinetic_energy": "O 77%, Mo 15%", "motion": "turns MoO₄ groups"}, {"frequency_cm-1": 148, "symmetry": "B1u (∥ c)", "relative_intensity": 0, "raman_active": false, "kinetic_energy": "O 87%", "motion": "turns MoO₄ groups"}, {"frequency_cm-1": 150, "symmetry": "B3g", "relative_intensity": null, "raman_active": true, "kinetic_energy": "O 76%, Mo 22%", "motion": "turns MoO₄ groups"}, {"frequency_cm-1": 155, "symmetry": "B1u (∥ c)", "relative_intensity": 0, "raman_active": false, "kinetic_energy": "O 85%", "motion": "turns MoO₄ groups"}, {"frequency_cm-1": 156, "symmetry": "B1g", "relative_intensity": null, "raman_active": true, "kinetic_energy": "Mo 51%, O 48%", "motion": "shifts MoO₄ groups"}, {"frequency_cm-1": 160, "symmetry": "Ag", "relative_intensity": null, "raman_active": true, "kinetic_energy": "O 88%", "motion": "turns MoO₄ groups"}, {"frequency_cm-1": 161, "symmetry": "B1u (∥ c)", "relative_intensity": 1, "raman_active": false, "kinetic_energy": "O 81%, Mo 16%", "motion": "turns MoO₄ groups"}, {"frequency_cm-1": 161, "symmetry": "B3u (∥ a)", "relative_intensity": 0, "raman_active": false, "kinetic_energy": "O 95%", "motion": "turns MoO₄ groups"}, {"frequency_cm-1": 169, "symmetry": "B3g", "relative_intensity": null, "raman_active": true, "kinetic_energy": "O 76%, Mo 17%", "motion": "turns MoO₄ groups"}, {"frequency_cm-1": 172, "symmetry": "B2u (∥ b)", "relative_intensity": 0, "raman_active": false, "kinetic_energy": "O 67%, Mo 31%"}, {"frequency_cm-1": 172, "symmetry": "Au", "relative_intensity": null, "raman_active": false, "kinetic_energy": "O 88%", "motion": "turns MoO₄ groups"}, {"frequency_cm-1": 173, "symmetry": "B3u (∥ a)", "relative_intensity": 0, "raman_active": false, "kinetic_energy": "O 81%", "motion": "turns MoO₄ groups"}, {"frequency_cm-1": 175, "symmetry": "B3u (∥ a)", "relative_intensity": 0, "raman_active": false, "kinetic_energy": "O 80%, Mo 17%", "motion": "turns MoO₄ groups"}, {"frequency_cm-1": 187, "symmetry": "B2g", "relative_intensity": null, "raman_active": true, "kinetic_energy": "Mo 49%, O 44%", "motion": "shifts MoO₄ groups"}, {"frequency_cm-1": 191, "symmetry": "B2u (∥ b)", "relative_intensity": 2, "raman_active": false, "kinetic_energy": "O 80%, Mo 15%", "motion": "turns MoO₄ groups"}, {"frequency_cm-1": 199, "symmetry": "B1g", "relative_intensity": null, "raman_active": true, "kinetic_energy": "O 78%", "motion": "turns MoO₄ groups"}, {"frequency_cm-1": 201, "symmetry": "Ag", "relative_intensity": null, "raman_active": true, "kinetic_energy": "O 74%, Mo 20%", "motion": "turns MoO₄ groups"}, {"frequency_cm-1": 205, "symmetry": "B1u (∥ c)", "relative_intensity": 2, "raman_active": false, "kinetic_energy": "O 70%, Sc 22%", "motion": "turns MoO₄ groups"}, {"frequency_cm-1": 209, "symmetry": "B2g", "relative_intensity": null, "raman_active": true, "kinetic_energy": "O 72%, Mo 24%", "motion": "turns MoO₄ groups"}, {"frequency_cm-1": 209, "symmetry": "B3u (∥ a)", "relative_intensity": 0, "raman_active": false, "kinetic_energy": "O 70%, Mo 18%", "motion": "turns MoO₄ groups"}, {"frequency_cm-1": 209, "symmetry": "B1g", "relative_intensity": null, "raman_active": true, "kinetic_energy": "O 72%, Mo 26%"}, {"frequency_cm-1": 213, "symmetry": "B1u (∥ c)", "relative_intensity": 1, "raman_active": false, "kinetic_energy": "O 71%, Mo 23%", "motion": "turns MoO₄ groups"}, {"frequency_cm-1": 216, "symmetry": "Au", "relative_intensity": null, "raman_active": false, "kinetic_energy": "O 65%, Mo 28%"}, {"frequency_cm-1": 218, "symmetry": "B3g", "relative_intensity": null, "raman_active": true, "kinetic_energy": "O 66%, Mo 26%"}, {"frequency_cm-1": 220, "symmetry": "B2u (∥ b)", "relative_intensity": 2, "raman_active": false, "kinetic_energy": "O 64%, Mo 22%"}, {"frequency_cm-1": 240, "symmetry": "B2u (∥ b)", "relative_intensity": 2, "raman_active": false, "kinetic_energy": "Sc 56%, O 42%"}, {"frequency_cm-1": 243, "symmetry": "B1g", "relative_intensity": null, "raman_active": true, "kinetic_energy": "Sc 65%, O 33%"}, {"frequency_cm-1": 245, "symmetry": "B2g", "relative_intensity": null, "raman_active": true, "kinetic_energy": "Sc 53%, O 37%"}, {"frequency_cm-1": 247, "symmetry": "B3g", "relative_intensity": null, "raman_active": true, "kinetic_energy": "Sc 56%, O 39%"}, {"frequency_cm-1": 248, "symmetry": "B1u (∥ c)", "relative_intensity": 4, "raman_active": false, "kinetic_energy": "Sc 57%, O 39%"}, {"frequency_cm-1": 249, "symmetry": "B3u (∥ a)", "relative_intensity": 0, "raman_active": false, "kinetic_energy": "Sc 56%, O 41%"}, {"frequency_cm-1": 257, "symmetry": "Ag", "relative_intensity": null, "raman_active": true, "kinetic_energy": "Sc 48%, O 46%"}, {"frequency_cm-1": 258, "symmetry": "B2g", "relative_intensity": null, "raman_active": true, "kinetic_energy": "O 55%, Sc 41%"}, {"frequency_cm-1": 258, "symmetry": "Au", "relative_intensity": null, "raman_active": false, "kinetic_energy": "O 55%, Sc 38%"}, {"frequency_cm-1": 262, "symmetry": "B2u (∥ b)", "relative_intensity": 6, "raman_active": false, "kinetic_energy": "O 62%, Sc 31%", "motion": "bends MoO₄ groups"}, {"frequency_cm-1": 265, "symmetry": "B1g", "relative_intensity": null, "raman_active": true, "kinetic_energy": "O 53%, Sc 41%"}, {"frequency_cm-1": 266, "symmetry": "B3g", "relative_intensity": null, "raman_active": true, "kinetic_energy": "O 49%, Sc 47%"}, {"frequency_cm-1": 269, "symmetry": "Ag", "relative_intensity": null, "raman_active": true, "kinetic_energy": "O 50%, Sc 41%"}, {"frequency_cm-1": 271, "symmetry": "B1u (∥ c)", "relative_intensity": 1, "raman_active": false, "kinetic_energy": "O 60%, Sc 33%", "motion": "bends MoO₄ groups"}, {"frequency_cm-1": 273, "symmetry": "Au", "relative_intensity": null, "raman_active": false, "kinetic_energy": "Sc 52%, O 41%"}, {"frequency_cm-1": 273, "symmetry": "B3u (∥ a)", "relative_intensity": 6, "raman_active": false, "kinetic_energy": "O 57%, Sc 36%"}, {"frequency_cm-1": 275, "symmetry": "Au", "relative_intensity": null, "raman_active": false, "kinetic_energy": "O 64%, Sc 28%", "motion": "bends MoO₄ groups"}, {"frequency_cm-1": 278, "symmetry": "B3u (∥ a)", "relative_intensity": 41, "raman_active": false, "kinetic_energy": "Sc 67%, O 25%", "motion": "stretches Sc–O"}, {"frequency_cm-1": 279, "symmetry": "B1u (∥ c)", "relative_intensity": 21, "raman_active": false, "kinetic_energy": "O 56%, Sc 35%"}, {"frequency_cm-1": 280, "symmetry": "B2u (∥ b)", "relative_intensity": 4, "raman_active": false, "kinetic_energy": "O 84%", "motion": "bends MoO₄ groups"}, {"frequency_cm-1": 280, "symmetry": "Ag", "relative_intensity": null, "raman_active": true, "kinetic_energy": "O 61%, Sc 35%"}, {"frequency_cm-1": 282, "symmetry": "Au", "relative_intensity": null, "raman_active": false, "kinetic_energy": "O 78%, Sc 17%", "motion": "bends MoO₄ groups"}, {"frequency_cm-1": 284, "symmetry": "B3g", "relative_intensity": null, "raman_active": true, "kinetic_energy": "Sc 47%, O 40%"}, {"frequency_cm-1": 285, "symmetry": "B1g", "relative_intensity": null, "raman_active": true, "kinetic_energy": "O 55%, Sc 36%"}, {"frequency_cm-1": 287, "symmetry": "B2g", "relative_intensity": null, "raman_active": true, "kinetic_energy": "O 60%, Sc 31%", "motion": "bends MoO₄ groups"}, {"frequency_cm-1": 289, "symmetry": "B3u (∥ a)", "relative_intensity": 0, "raman_active": false, "kinetic_energy": "O 78%, Mo 20%", "motion": "bends MoO₄ groups"}, {"frequency_cm-1": 293, "symmetry": "B1u (∥ c)", "relative_intensity": 6, "raman_active": false, "kinetic_energy": "O 85%", "motion": "bends MoO₄ groups"}, {"frequency_cm-1": 293, "symmetry": "B2u (∥ b)", "relative_intensity": 29, "raman_active": false, "kinetic_energy": "O 65%, Sc 33%", "motion": "bends MoO₄ groups"}, {"frequency_cm-1": 299, "symmetry": "Ag", "relative_intensity": null, "raman_active": true, "kinetic_energy": "O 75%, Mo 17%", "motion": "bends MoO₄ groups"}, {"frequency_cm-1": 300, "symmetry": "B1u (∥ c)", "relative_intensity": 0, "raman_active": false, "kinetic_energy": "O 72%, Mo 27%", "motion": "bends MoO₄ groups"}, {"frequency_cm-1": 301, "symmetry": "B2u (∥ b)", "relative_intensity": 1, "raman_active": false, "kinetic_energy": "O 72%, Mo 25%", "motion": "bends MoO₄ groups"}, {"frequency_cm-1": 302, "symmetry": "B3u (∥ a)", "relative_intensity": 0, "raman_active": false, "kinetic_energy": "O 76%, Mo 19%", "motion": "bends MoO₄ groups"}, {"frequency_cm-1": 303, "symmetry": "B1g", "relative_intensity": null, "raman_active": true, "kinetic_energy": "O 68%, Mo 16%, Sc 16%", "motion": "bends MoO₄ groups"}, {"frequency_cm-1": 303, "symmetry": "B3g", "relative_intensity": null, "raman_active": true, "kinetic_energy": "O 75%, Mo 16%", "motion": "bends MoO₄ groups"}, {"frequency_cm-1": 311, "symmetry": "Ag", "relative_intensity": null, "raman_active": true, "kinetic_energy": "O 67%, Sc 21%", "motion": "bends MoO₄ groups"}, {"frequency_cm-1": 311, "symmetry": "Au", "relative_intensity": null, "raman_active": false, "kinetic_energy": "O 84%", "motion": "bends MoO₄ groups"}, {"frequency_cm-1": 314, "symmetry": "B2g", "relative_intensity": null, "raman_active": true, "kinetic_energy": "O 66%, Mo 19%, Sc 15%", "motion": "bends MoO₄ groups"}, {"frequency_cm-1": 315, "symmetry": "B3u (∥ a)", "relative_intensity": 0, "raman_active": false, "kinetic_energy": "O 84%", "motion": "bends MoO₄ groups"}, {"frequency_cm-1": 316, "symmetry": "B1u (∥ c)", "relative_intensity": 0, "raman_active": false, "kinetic_energy": "O 79%, Mo 18%", "motion": "bends MoO₄ groups"}, {"frequency_cm-1": 316, "symmetry": "B3g", "relative_intensity": null, "raman_active": true, "kinetic_energy": "O 70%, Mo 21%", "motion": "bends MoO₄ groups"}, {"frequency_cm-1": 320, "symmetry": "B2g", "relative_intensity": null, "raman_active": true, "kinetic_energy": "O 85%", "motion": "bends MoO₄ groups"}, {"frequency_cm-1": 323, "symmetry": "Au", "relative_intensity": null, "raman_active": false, "kinetic_energy": "O 62%, Sc 22%, Mo 17%", "motion": "bends MoO₄ groups"}, {"frequency_cm-1": 323, "symmetry": "B1u (∥ c)", "relative_intensity": 26, "raman_active": false, "kinetic_energy": "O 69%, Sc 25%"}, {"frequency_cm-1": 324, "symmetry": "B1g", "relative_intensity": null, "raman_active": true, "kinetic_energy": "O 73%, Mo 24%", "motion": "bends MoO₄ groups"}, {"frequency_cm-1": 324, "symmetry": "B3g", "relative_intensity": null, "raman_active": true, "kinetic_energy": "O 74%, Mo 17%", "motion": "bends MoO₄ groups"}, {"frequency_cm-1": 326, "symmetry": "Ag", "relative_intensity": null, "raman_active": true, "kinetic_energy": "O 77%, Sc 16%", "motion": "bends MoO₄ groups"}, {"frequency_cm-1": 326, "symmetry": "B2g", "relative_intensity": null, "raman_active": true, "kinetic_energy": "O 89%", "motion": "bends MoO₄ groups"}, {"frequency_cm-1": 327, "symmetry": "B1g", "relative_intensity": null, "raman_active": true, "kinetic_energy": "O 81%, Mo 15%", "motion": "bends MoO₄ groups"}, {"frequency_cm-1": 330, "symmetry": "B2u (∥ b)", "relative_intensity": 0, "raman_active": false, "kinetic_energy": "O 72%, Mo 21%", "motion": "bends MoO₄ groups"}, {"frequency_cm-1": 331, "symmetry": "Au", "relative_intensity": null, "raman_active": false, "kinetic_energy": "O 86%", "motion": "bends MoO₄ groups"}, {"frequency_cm-1": 332, "symmetry": "Ag", "relative_intensity": null, "raman_active": true, "kinetic_energy": "O 92%", "motion": "bends MoO₄ groups"}, {"frequency_cm-1": 334, "symmetry": "B2g", "relative_intensity": null, "raman_active": true, "kinetic_energy": "O 95%", "motion": "bends MoO₄ groups"}, {"frequency_cm-1": 335, "symmetry": "B3u (∥ a)", "relative_intensity": 0, "raman_active": false, "kinetic_energy": "O 68%, Sc 23%", "motion": "bends MoO₄ groups"}, {"frequency_cm-1": 336, "symmetry": "B2u (∥ b)", "relative_intensity": 7, "raman_active": false, "kinetic_energy": "O 81%", "motion": "bends MoO₄ groups"}, {"frequency_cm-1": 336, "symmetry": "Au", "relative_intensity": null, "raman_active": false, "kinetic_energy": "O 74%", "motion": "bends MoO₄ groups"}, {"frequency_cm-1": 338, "symmetry": "B3g", "relative_intensity": null, "raman_active": true, "kinetic_energy": "O 66%, Sc 21%", "motion": "bends MoO₄ groups"}, {"frequency_cm-1": 340, "symmetry": "Ag", "relative_intensity": null, "raman_active": true, "kinetic_energy": "O 80%", "motion": "bends MoO₄ groups"}, {"frequency_cm-1": 343, "symmetry": "B1g", "relative_intensity": null, "raman_active": true, "kinetic_energy": "O 83%", "motion": "bends MoO₄ groups"}, {"frequency_cm-1": 346, "symmetry": "B2g", "relative_intensity": null, "raman_active": true, "kinetic_energy": "O 85%", "motion": "bends MoO₄ groups"}, {"frequency_cm-1": 346, "symmetry": "B3g", "relative_intensity": null, "raman_active": true, "kinetic_energy": "O 90%", "motion": "bends MoO₄ groups"}, {"frequency_cm-1": 348, "symmetry": "B2u (∥ b)", "relative_intensity": 8, "raman_active": false, "kinetic_energy": "O 84%", "motion": "bends MoO₄ groups"}, {"frequency_cm-1": 354, "symmetry": "B3u (∥ a)", "relative_intensity": 4, "raman_active": false, "kinetic_energy": "O 77%", "motion": "bends MoO₄ groups"}, {"frequency_cm-1": 356, "symmetry": "B2u (∥ b)", "relative_intensity": 2, "raman_active": false, "kinetic_energy": "O 88%", "motion": "bends MoO₄ groups"}, {"frequency_cm-1": 358, "symmetry": "B2g", "relative_intensity": null, "raman_active": true, "kinetic_energy": "O 84%", "motion": "bends MoO₄ groups"}, {"frequency_cm-1": 359, "symmetry": "Ag", "relative_intensity": null, "raman_active": true, "kinetic_energy": "O 78%", "motion": "bends MoO₄ groups"}, {"frequency_cm-1": 361, "symmetry": "Ag", "relative_intensity": null, "raman_active": true, "kinetic_energy": "O 85%", "motion": "bends MoO₄ groups"}, {"frequency_cm-1": 362, "symmetry": "Au", "relative_intensity": null, "raman_active": false, "kinetic_energy": "O 77%, Sc 20%", "motion": "bends MoO₄ groups"}, {"frequency_cm-1": 362, "symmetry": "B1g", "relative_intensity": null, "raman_active": true, "kinetic_energy": "O 67%, Sc 24%", "motion": "bends MoO₄ groups"}, {"frequency_cm-1": 364, "symmetry": "B2u (∥ b)", "relative_intensity": 0, "raman_active": false, "kinetic_energy": "O 56%, Sc 36%", "motion": "bends MoO₄ groups"}, {"frequency_cm-1": 365, "symmetry": "Au", "relative_intensity": null, "raman_active": false, "kinetic_energy": "O 87%", "motion": "bends MoO₄ groups"}, {"frequency_cm-1": 367, "symmetry": "B3g", "relative_intensity": null, "raman_active": true, "kinetic_energy": "O 83%", "motion": "bends MoO₄ groups"}, {"frequency_cm-1": 372, "symmetry": "B1g", "relative_intensity": null, "raman_active": true, "kinetic_energy": "O 64%, Sc 25%", "motion": "bends MoO₄ groups"}, {"frequency_cm-1": 375, "symmetry": "B1u (∥ c)", "relative_intensity": 0, "raman_active": false, "kinetic_energy": "O 65%, Sc 20%", "motion": "bends MoO₄ groups"}, {"frequency_cm-1": 379, "symmetry": "B3u (∥ a)", "relative_intensity": 0, "raman_active": false, "kinetic_energy": "O 72%, Mo 20%", "motion": "bends MoO₄ groups"}, {"frequency_cm-1": 381, "symmetry": "B1u (∥ c)", "relative_intensity": 0, "raman_active": false, "kinetic_energy": "O 54%, Sc 31%, Mo 15%", "motion": "bends MoO₄ groups"}, {"frequency_cm-1": 385, "symmetry": "B1g", "relative_intensity": null, "raman_active": true, "kinetic_energy": "O 78%", "motion": "bends MoO₄ groups"}, {"frequency_cm-1": 386, "symmetry": "Ag", "relative_intensity": null, "raman_active": true, "kinetic_energy": "O 66%, Sc 27%", "motion": "bends MoO₄ groups"}, {"frequency_cm-1": 387, "symmetry": "B2g", "relative_intensity": null, "raman_active": true, "kinetic_energy": "O 51%, Sc 41%"}, {"frequency_cm-1": 396, "symmetry": "Au", "relative_intensity": null, "raman_active": false, "kinetic_energy": "O 66%, Sc 20%", "motion": "bends MoO₄ groups"}, {"frequency_cm-1": 398, "symmetry": "B3u (∥ a)", "relative_intensity": 8, "raman_active": false, "kinetic_energy": "O 73%, Mo 16%", "motion": "bends MoO₄ groups"}, {"frequency_cm-1": 399, "symmetry": "B1u (∥ c)", "relative_intensity": 2, "raman_active": false, "kinetic_energy": "O 75%, Sc 16%", "motion": "bends MoO₄ groups"}, {"frequency_cm-1": 405, "symmetry": "B3g", "relative_intensity": null, "raman_active": true, "kinetic_energy": "O 71%, Sc 18%", "motion": "bends MoO₄ groups"}, {"frequency_cm-1": 411, "symmetry": "B2u (∥ b)", "relative_intensity": 1, "raman_active": false, "kinetic_energy": "O 58%, Sc 38%", "motion": "bends MoO₄ groups"}, {"frequency_cm-1": 418, "symmetry": "B2g", "relative_intensity": null, "raman_active": true, "kinetic_energy": "O 56%, Sc 36%", "motion": "bends MoO₄ groups"}, {"frequency_cm-1": 814, "symmetry": "B1u (∥ c)", "relative_intensity": 61, "raman_active": false, "kinetic_energy": "O 79%, Mo 21%", "motion": "stretches Mo–O antisymmetrically"}, {"frequency_cm-1": 815, "symmetry": "Ag", "relative_intensity": null, "raman_active": true, "kinetic_energy": "O 79%, Mo 21%", "motion": "stretches Mo–O antisymmetrically"}, {"frequency_cm-1": 816, "symmetry": "Ag", "relative_intensity": null, "raman_active": true, "kinetic_energy": "O 80%, Mo 20%", "motion": "stretches Mo–O antisymmetrically"}, {"frequency_cm-1": 817, "symmetry": "B1u (∥ c)", "relative_intensity": 0, "raman_active": false, "kinetic_energy": "O 80%, Mo 20%", "motion": "stretches Mo–O antisymmetrically"}, {"frequency_cm-1": 817, "symmetry": "B3g", "relative_intensity": null, "raman_active": true, "kinetic_energy": "O 80%, Mo 20%", "motion": "stretches Mo–O antisymmetrically"}, {"frequency_cm-1": 818, "symmetry": "B1g", "relative_intensity": null, "raman_active": true, "kinetic_energy": "O 79%, Mo 21%", "motion": "stretches Mo–O antisymmetrically"}, {"frequency_cm-1": 819, "symmetry": "B2g", "relative_intensity": null, "raman_active": true, "kinetic_energy": "O 80%, Mo 20%", "motion": "stretches Mo–O antisymmetrically"}, {"frequency_cm-1": 820, "symmetry": "B3u (∥ a)", "relative_intensity": 10, "raman_active": false, "kinetic_energy": "O 80%, Mo 20%", "motion": "stretches Mo–O antisymmetrically"}, {"frequency_cm-1": 822, "symmetry": "B2u (∥ b)", "relative_intensity": 57, "raman_active": false, "kinetic_energy": "O 80%, Mo 20%", "motion": "stretches Mo–O antisymmetrically"}, {"frequency_cm-1": 823, "symmetry": "Au", "relative_intensity": null, "raman_active": false, "kinetic_energy": "O 79%, Mo 21%", "motion": "stretches Mo–O antisymmetrically"}, {"frequency_cm-1": 823, "symmetry": "B1g", "relative_intensity": null, "raman_active": true, "kinetic_energy": "O 79%, Mo 20%", "motion": "stretches Mo–O antisymmetrically"}, {"frequency_cm-1": 824, "symmetry": "B3g", "relative_intensity": null, "raman_active": true, "kinetic_energy": "O 79%, Mo 21%", "motion": "stretches Mo–O antisymmetrically"}, {"frequency_cm-1": 825, "symmetry": "B3u (∥ a)", "relative_intensity": 100, "raman_active": false, "kinetic_energy": "O 79%, Mo 21%", "motion": "stretches Mo–O antisymmetrically"}, {"frequency_cm-1": 826, "symmetry": "B2u (∥ b)", "relative_intensity": 94, "raman_active": false, "kinetic_energy": "O 80%, Mo 20%", "motion": "stretches Mo–O antisymmetrically"}, {"frequency_cm-1": 828, "symmetry": "B1u (∥ c)", "relative_intensity": 70, "raman_active": false, "kinetic_energy": "O 80%, Mo 20%", "motion": "stretches Mo–O antisymmetrically"}, {"frequency_cm-1": 828, "symmetry": "Au", "relative_intensity": null, "raman_active": false, "kinetic_energy": "O 78%, Mo 21%", "motion": "stretches Mo–O antisymmetrically"}, {"frequency_cm-1": 830, "symmetry": "B3u (∥ a)", "relative_intensity": 29, "raman_active": false, "kinetic_energy": "O 80%, Mo 20%", "motion": "stretches Mo–O antisymmetrically"}, {"frequency_cm-1": 830, "symmetry": "B1u (∥ c)", "relative_intensity": 18, "raman_active": false, "kinetic_energy": "O 79%, Mo 21%", "motion": "stretches Mo–O antisymmetrically"}, {"frequency_cm-1": 831, "symmetry": "Ag", "relative_intensity": null, "raman_active": true, "kinetic_energy": "O 79%, Mo 21%", "motion": "stretches Mo–O antisymmetrically"}, {"frequency_cm-1": 831, "symmetry": "B3g", "relative_intensity": null, "raman_active": true, "kinetic_energy": "O 79%, Mo 20%", "motion": "stretches Mo–O antisymmetrically"}, {"frequency_cm-1": 831, "symmetry": "B1g", "relative_intensity": null, "raman_active": true, "kinetic_energy": "O 79%, Mo 21%", "motion": "stretches Mo–O antisymmetrically"}, {"frequency_cm-1": 831, "symmetry": "B2g", "relative_intensity": null, "raman_active": true, "kinetic_energy": "O 79%, Mo 20%", "motion": "stretches Mo–O antisymmetrically"}, {"frequency_cm-1": 835, "symmetry": "B2g", "relative_intensity": null, "raman_active": true, "kinetic_energy": "O 79%, Mo 21%", "motion": "stretches Mo–O antisymmetrically"}, {"frequency_cm-1": 836, "symmetry": "Au", "relative_intensity": null, "raman_active": false, "kinetic_energy": "O 79%, Mo 20%", "motion": "stretches Mo–O antisymmetrically"}, {"frequency_cm-1": 836, "symmetry": "B1g", "relative_intensity": null, "raman_active": true, "kinetic_energy": "O 79%, Mo 21%", "motion": "stretches Mo–O antisymmetrically"}, {"frequency_cm-1": 837, "symmetry": "B2u (∥ b)", "relative_intensity": 4, "raman_active": false, "kinetic_energy": "O 78%, Mo 21%", "motion": "stretches Mo–O antisymmetrically"}, {"frequency_cm-1": 837, "symmetry": "B3u (∥ a)", "relative_intensity": 0, "raman_active": false, "kinetic_energy": "O 78%, Mo 21%", "motion": "stretches Mo–O antisymmetrically"}, {"frequency_cm-1": 837, "symmetry": "B3g", "relative_intensity": null, "raman_active": true, "kinetic_energy": "O 79%, Mo 21%", "motion": "stretches Mo–O antisymmetrically"}, {"frequency_cm-1": 841, "symmetry": "Ag", "relative_intensity": null, "raman_active": true, "kinetic_energy": "O 79%, Mo 21%", "motion": "stretches Mo–O antisymmetrically"}, {"frequency_cm-1": 958, "symmetry": "B2g", "relative_intensity": null, "raman_active": true, "kinetic_energy": "O 86%", "motion": "stretches Mo–O antisymmetrically"}, {"frequency_cm-1": 965, "symmetry": "B3g", "relative_intensity": null, "raman_active": true, "kinetic_energy": "O 93%", "motion": "stretches Mo–O"}, {"frequency_cm-1": 971, "symmetry": "Au", "relative_intensity": null, "raman_active": false, "kinetic_energy": "O 95%", "motion": "stretches Mo–O"}, {"frequency_cm-1": 974, "symmetry": "B3u (∥ a)", "relative_intensity": 0, "raman_active": false, "kinetic_energy": "O 95%", "motion": "stretches Mo–O"}, {"frequency_cm-1": 976, "symmetry": "B1g", "relative_intensity": null, "raman_active": true, "kinetic_energy": "O 98%", "motion": "stretches Mo–O symmetrically"}, {"frequency_cm-1": 977, "symmetry": "B2u (∥ b)", "relative_intensity": 0, "raman_active": false, "kinetic_energy": "O 99%", "motion": "stretches Mo–O symmetrically"}, {"frequency_cm-1": 981, "symmetry": "Ag", "relative_intensity": null, "raman_active": true, "kinetic_energy": "O 99%", "motion": "stretches Mo–O symmetrically"}, {"frequency_cm-1": 981, "symmetry": "Au", "relative_intensity": null, "raman_active": false, "kinetic_energy": "O 99%", "motion": "stretches Mo–O symmetrically"}, {"frequency_cm-1": 981, "symmetry": "B2u (∥ b)", "relative_intensity": 0, "raman_active": false, "kinetic_energy": "O 97%", "motion": "stretches Mo–O symmetrically"}, {"frequency_cm-1": 982, "symmetry": "B1u (∥ c)", "relative_intensity": 0, "raman_active": false, "kinetic_energy": "O 99%", "motion": "stretches Mo–O symmetrically"}, {"frequency_cm-1": 983, "symmetry": "B2g", "relative_intensity": null, "raman_active": true, "kinetic_energy": "O 98%", "motion": "stretches Mo–O symmetrically"}, {"frequency_cm-1": 990, "symmetry": "B3u (∥ a)", "relative_intensity": 4, "raman_active": false, "kinetic_energy": "O 90%", "motion": "stretches Mo–O"}, {"frequency_cm-1": 998, "symmetry": "B2g", "relative_intensity": null, "raman_active": true, "kinetic_energy": "O 97%", "motion": "stretches Mo–O"}, {"frequency_cm-1": 999, "symmetry": "Ag", "relative_intensity": null, "raman_active": true, "kinetic_energy": "O 100%", "motion": "stretches Mo–O symmetrically"}, {"frequency_cm-1": 1000, "symmetry": "B1g", "relative_intensity": null, "raman_active": true, "kinetic_energy": "O 86%", "motion": "stretches Mo–O antisymmetrically"}, {"frequency_cm-1": 1004, "symmetry": "Au", "relative_intensity": null, "raman_active": false, "kinetic_energy": "O 89%", "motion": "stretches Mo–O"}, {"frequency_cm-1": 1005, "symmetry": "B3g", "relative_intensity": null, "raman_active": true, "kinetic_energy": "O 91%", "motion": "stretches Mo–O"}, {"frequency_cm-1": 1007, "symmetry": "B2u (∥ b)", "relative_intensity": 0, "raman_active": false, "kinetic_energy": "O 87%", "motion": "stretches Mo–O antisymmetrically"}, {"frequency_cm-1": 1007, "symmetry": "B1u (∥ c)", "relative_intensity": 0, "raman_active": false, "kinetic_energy": "O 85%", "motion": "stretches Mo–O antisymmetrically"}]}, "structure": {"cell": {"a": 13.296, "b": 9.591, "c": 9.686}, "sites": [["Sc", "8d", 0.119, 0.2492, 0.0349], ["Mo", "4c", 0, 0.9753, 0.25], ["Mo", "8d", 0.1447, 0.3968, 0.3804], ["O", "8d", 0.0275, 0.3231, 0.4225], ["O", "8d", 0.0592, 0.13, 0.8749], ["O", "8d", 0.0909, 0.0824, 0.1706], ["O", "8d", 0.1402, 0.4216, 0.9074], ["O", "8d", 0.1709, 0.3638, 0.2049], ["O", "8d", 0.2386, 0.3226, 0.4859]], "relaxed_in": "r²SCAN", "starting_structure": "a calculated one from the Materials Project"}, "ground_state": {"method": "r²SCAN", "program": "dft", "energy_above_hull_meV_per_atom": 0, "magnetic_order": "none"}, "notes_on_the_results": {"notes": ["The second strongest line, at 826 cm⁻¹, is 94% as strong as the strongest, so a small error could make them change places.", "The Born charges, as means over directions and each element's atoms, are 5.34 for Sc, 4.23 for Mo and −1.95 for O. A line's dipole needn't follow from the mean Born charges, since their principal values run from −4.92 to −0.66 for O.", "The lowest vibration at Γ, at 27 cm⁻¹, is too near zero to tell whether the crystal would distort."]}, "run_times": {"this_property": ["r²SCAN DFPT Γ-point phonons, permittivity and Born charges with their ground state (68 atoms, 8 k-points, further k-points of its own for the field's response): 12 s on one H100 GPU."]}}